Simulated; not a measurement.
{"formula": "NaBiF6", "space_group": "R-3", "property": "phonon spectrum", "method": {"name": "harmonic phonons by finite displacements in r²SCAN", "program": "The DFT code for the forces and phonopy 4.13 for the interpolation, with our own scripts for the force constants and sums", "known_error": "In our tests of r²SCAN on insulators without moments, the highest optical frequency at Γ, without any longitudinal shift, was typically 1.3% from the measured one (91 crystals) and the entropy at 298 K 1.2% (62), with nine in ten within about 6 and 4%, but one soft polar mode was 30% too low."}, "notes": ["The force constants are from frozen waves at 4 distinct wavevectors, on a superlattice that is at least 10 Å across.", "The LO–TO splitting is from Born charges and ε∞ found by perturbation theory with r²SCAN.", "The optical frequencies at Γ are without the shift of the longitudinal modes.", "The sums over the modes are given whether or not the crystal survives to each temperature, and leave out anharmonicity and thermal expansion.", "An instability between the calculated wavevectors could be missed, as could a weak one to a uniform strain.", "The Debye temperature is that of a Debye spectrum with the same mean frequency, and can lie far from the usual one, which rests on the sound waves.", "Wavevectors q are in the reciprocal axes of the conventional cell.", "The vibrations are calculated without spin–orbit coupling, which can shift them with such heavy atoms.", "The remaining notes are on the crystal's structure and ground state.", "The gap of a halide in r²SCAN is typically 25 to 35% too narrow, by our tests."], "caution": "Some of these results are doubtful; see the notes after them.", "structure": {"cell": {"a": 5.311, "c": 15.367}, "sites": [["Na", "3a", 0, 0, 0], ["Bi", "3b", 0, 0, 0.5], ["F", "18f", 0.0118, 0.3121, 0.5761]], "relaxed_in": "r²SCAN", "starting_structure": "a calculated one from the Materials Project"}, "values": {"has_imaginary_modes": false, "highest_frequency_cm-1": 598, "optical_frequencies_at_gamma_cm-1": [87, 87, 126, 126, 127, 144, 168, 168, 192, 231, 231, 232, 235, 235, 242, 512, 512, 550, 550, 558, 563], "highest_longitudinal_frequency_at_gamma_cm-1": 598, "frequencies_at_zone_boundary_cm-1": {"q = (0, 1/2, 1)": [29, 31, 38, 72, 84, 107, 120, 139, 142, 166, 180, 207, 209, 226, 235, 239, 254, 273, 514, 539, 555, 557, 563, 568], "q = (0, 0, 3/2)": [48, 48, 60, 67, 67, 95, 141, 141, 174, 174, 180, 205, 211, 211, 225, 243, 243, 272, 514, 514, 549, 549, 566, 595], "q = (1/2, 0, 1/2)": [51, 57, 59, 60, 67, 71, 141, 156, 163, 170, 189, 204, 210, 220, 226, 243, 247, 260, 518, 524, 551, 551, 566, 583]}, "dispersion_cm-1": {"(ζ, 0, 0)": {"ζ = 0": [0, 0, 0, 87, 87, 126, 127, 133, 144, 168, 181, 192, 231, 231, 232, 235, 242, 273, 512, 512, 550, 558, 563, 591], "ζ = 3/8*": [33, 39, 56, 70, 72, 87, 139, 145, 156, 173, 190, 201, 211, 220, 227, 240, 250, 267, 519, 521, 552, 554, 565, 582], "ζ = 3/4*": [21, 52, 56, 66, 72, 98, 138, 143, 156, 172, 188, 197, 214, 221, 232, 238, 253, 263, 518, 519, 550, 558, 564, 583], "ζ = 9/8*": [31, 40, 54, 71, 77, 101, 136, 140, 159, 171, 186, 204, 212, 221, 227, 243, 245, 270, 513, 518, 550, 551, 565, 591], "ζ = 3/2": [29, 31, 38, 72, 84, 107, 120, 139, 142, 166, 180, 207, 209, 226, 235, 239, 254, 273, 514, 539, 555, 557, 563, 568]}, "(ζ, ζ, 0)": {"ζ = 0": [0, 0, 0, 87, 87, 126, 127, 133, 144, 168, 181, 192, 231, 231, 232, 235, 242, 273, 512, 512, 550, 558, 563, 591], "ζ = 1/6*": [16, 40, 45, 72, 78, 99, 133, 145, 151, 175, 193, 197, 209, 223, 226, 243, 249, 269, 516, 519, 551, 555, 565, 585], "ζ = 1/4*": [26, 55, 57, 65, 68, 86, 133, 148, 152, 184, 195, 200, 203, 217, 220, 249, 251, 265, 520, 522, 551, 557, 566, 578], "ζ = 1/3*": [33, 47, 49, 70, 72, 86, 129, 144, 155, 180, 192, 196, 209, 218, 223, 247, 258, 262, 518, 528, 553, 561, 566, 570], "ζ = 1/2": [29, 31, 38, 72, 84, 107, 120, 139, 142, 166, 180, 207, 209, 226, 235, 239, 254, 273, 514, 539, 555, 557, 563, 568]}, "(0, 0, ζ)": {"ζ = 0": [0, 0, 0, 87, 87, 126, 126, 127, 152, 168, 168, 222, 231, 231, 232, 235, 235, 265, 512, 512, 550, 550, 563, 598], "ζ = 3/8*": [16, 16, 20, 84, 84, 121, 128, 128, 157, 169, 169, 220, 226, 226, 230, 238, 238, 266, 513, 513, 550, 550, 563, 597], "ζ = 3/4*": [31, 31, 39, 78, 78, 110, 133, 133, 166, 172, 172, 216, 219, 219, 227, 241, 241, 269, 513, 513, 549, 549, 564, 597], "ζ = 9/8*": [43, 43, 54, 71, 71, 100, 138, 138, 174, 174, 176, 209, 213, 213, 226, 243, 243, 271, 514, 514, 549, 549, 565, 596], "ζ = 3/2": [48, 48, 60, 67, 67, 95, 141, 141, 174, 174, 180, 205, 211, 211, 225, 243, 243, 272, 514, 514, 549, 549, 566, 595]}}, "density_of_states": {"bin_width_cm-1": 40, "percent_of_modes": [6, 14, 5, 12, 10, 16, 11, 0, 0, 0, 0, 0, 5, 11, 9]}, "mean_frequency_cm-1": 253, "mean_frequency_by_element_cm-1": {"Na": 195, "Bi": 149, "F": 280}, "debye_temperature_of_the_mean_frequency_K": 485, "widest_gap_cm-1": 239, "branch_groups": [{"branches": 18, "range_cm-1": [0, 273], "kinetic_energy_percent": {"F": 69, "Na": 17, "Bi": 14}}, {"branches": 2, "range_cm-1": [512, 539], "kinetic_energy_percent": {"F": 100}}, {"branches": 4, "range_cm-1": [549, 598], "kinetic_energy_percent": {"F": 90, "Bi": 10}}], "zero_point_energy_meV_per_atom": 47.0, "vibrational_free_energy_meV_per_atom": {"50 K": 46, "100 K": 42, "200 K": 24, "298 K": -2, "600 K": -123, "1000 K": -341}, "vibrational_entropy_J_per_K_mol_atoms": {"50 K": 4.7, "100 K": 11.2, "200 K": 22.0, "298 K": 30.0, "600 K": 45.9, "1000 K": 58.3}, "isochoric_heat_capacity_J_per_K_mol_atoms": {"50 K": 6.5, "100 K": 12.5, "200 K": 18.5, "298 K": 21.3, "600 K": 23.9, "1000 K": 24.5}, "isochoric_specific_heat_at_298_K_J_per_g_K": 0.492, "mean_on_site_force_constant_N_per_m": {"Na": 56, "Bi": 675, "F": 128}, "rms_displacement_along_one_axis_at_298_K_Å": null, "rms_displacement_along_one_axis_at_0_K_Å": {"Na": 0.07, "Bi": 0.04, "F": 0.077}, "rms_displacement_by_axis_at_298_K_Å": null}, "ground_state": {"method": "r²SCAN", "program": "dft", "energy_above_hull_meV_per_atom": 0, "magnetic_order": "none"}, "notes_on_the_results": {"notes": ["The zone's boundary is listed only where a wave doubles the cell. The softest mode there has 65% of its kinetic energy on Bi and 28% on F, and moves the atoms mostly perpendicular to c.", "In the interpolation, a few waves near zero frequency give 12% of the atoms' mass-weighted mean square displacement when warm. So the displacements at 298 K are unsettled and may be far off, and those at 0 K and the sums at 50 to 200 K are less sure than the rest.", "The dispersion's lines are in the reciprocal axes of the conventional cell, and run from Γ up to the wave that doubles the primitive cell. A point with * is interpolated, which is least sure for the lowest branches, and can make a real mode imaginary. At ζ = 0 the longitudinal modes have their shift for that direction. Here the interpolation may well make the lowest modes too soft."]}, "run_times": {"this_property": ["r²SCAN single point, 43 runs: from 8 s (8 atoms, 128 k-points) to 30 s (16 atoms, 64 k-points) on 4 vCPUs (AMD EPYC), summing to 15 min.", "r²SCAN DFPT permittivity and Born charges with their ground state (8 atoms, 81 k-points, further k-points of its own for the field's response): 10 s on 16 vCPUs (AMD EPYC).", "phonopy, phonon spectrum and thermal properties from given force constants (8 atoms): 4 s on 4 vCPUs (AMD EPYC).", "phonopy, phonon density of states from given force constants (8 atoms): 3 s on 4 vCPUs (AMD EPYC).", "phonopy, phonon dispersion from given force constants (8 atoms): 2 s on 4 vCPUs (AMD EPYC).", "Together these used 65 vCPU-minutes."]}}